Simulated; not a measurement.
{"formula": "RuGe", "space_group": "P2_13", "property": "relaxed structure and ground state", "method": {"name": "BEEF-vdW", "program": "VASP 6.6.1", "in_general": "The crystal is relaxed with density functional theory in VASP, a plane-wave PAW code, using BEEF-vdW, a nonlocal van der Waals functional that was trained on molecules, solids and surfaces, with spin. DFT starts from a learned potential's guess (PET-MAD or PET-OMat) where that lies near the starting structure, and from the starting structure too where the guess goes far. A few collinear magnetic orders are tried wherever a moment survives, and the relaxation keeps the starting symmetry unless such an order lowers it. All this is at 0 K, for perfectly ordered crystals, without zero-point energy, spin–orbit coupling or a Hubbard U. VASP gives the energies, forces and stresses, and our own optimiser moves the atoms and the cell, with the stress corrected for the finite cutoff."}, "structure": {"cell": {"a": 4.903}, "sites": [["Ru", "4a", 0.3713, 0.3713, 0.3713], ["Ge", "4a", 0.6633, 0.6633, 0.6633]], "relaxed_in": "BEEF-vdW", "starting_structure": "a calculated one from the Materials Project", "before_relaxation": {"space_group": "P2_13", "cell": {"a": 4.857}, "sites": [["Ru", "4a", 0.3725, 0.3725, 0.3725], ["Ge", "4a", 0.664, 0.664, 0.664]]}}, "values": {"volume_Å3_per_atom": 14.74, "density_g_per_cm3": 9.79, "formation_energy_eV_per_atom": -0.24, "band_gap_eV": 0.13, "least_direct_gap_eV": 0.23, "magnetic_order": "none"}, "notes_on_the_results": {"notes": ["Relaxed RuGe: space group P2_13, 8 atoms in the primitive cell, 14.74 Å³ per atom, 9.79 g/cm³", "Neighbours: Ru has 7 Ge (1 at 2.48, 3 at 2.51 and 3 at 2.82 Å) and 6 Ru at 3.00 Å. Ge has 7 Ru (1 at 2.48, 3 at 2.51 and 3 at 2.82 Å). The shortest Ge–Ge distance is 3.05 Å.", "Formation energy: −0.240 eV per atom, from hcp Ru (space group P6_3/mmc) and Ge (space group Fd-3m).", "Magnetism: no moments survive from a start with parallel spins.", "Band gap (BEEF-vdW): 0.13 eV, indirect, from a point near k = (0.2, 0, 0) to a point near k = (0.26, 0.25, 0). The least direct gap is 0.23 eV, at a point near k = (0.28, 0.17, 0). Here k is in the reciprocal axes of the conventional cell."]}, "run_times": {"this_calculation": ["VASP, BEEF-vdW single point, 3 runs (8 atoms): from 36 s (250 k-points) to 5.3 min (54 k-points, spin-polarised, light settings) on 16 vCPUs, summing to 6.8 min.", "The learned potential PET-OMat, finite-difference Hessian to precondition DFT's relaxation (8 atoms): 9 s on 4 vCPUs (AMD EPYC).", "VASP, BEEF-vdW relaxation (8 atoms, 5×5×5 k-mesh, 3 steps): 94 s on 16 vCPUs (AMD EPYC).", "VASP, BEEF-vdW single point with band energies (8 atoms, 250 k-points, bands at 185 k-points): 1.9 min on 16 vCPUs (Intel Xeon).", "Together these used 2.8 vCPU-hours."]}}